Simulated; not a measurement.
{"formula": "Ba3ZrRu2O9", "space_group": "P6_3/mmc", "property": "Mössbauer parameters", "of": {"nucleus": "99Ru"}, "method": {"name": "r²SCAN", "program": "dft", "known_error": "In our tests its isomer shifts missed 11 measured ones by 0.06 mm/s on average, of a range of 1.9."}, "notes": ["The parameters are for atoms at rest. Velocities are for the γ ray of 89.4 keV. The coupling is eQVzz, for the excited level's tabulated quadrupole moment Q of +231 mb (Stone, IAEA, INDC(NDS)-0833, 2021).", "The hyperfine field rests on the calculated magnetic order, leaves out its orbital and dipolar parts, which can be as large, and isn't given as a value. In our tests on two oxides, with parallel spins, it was 0.9 and 2.9 times the measured one.", "The isomer shift is against Ru metal, from the density at the nucleus by a straight line that is fitted to the measured shifts of 11 sites. Four of those are complex ions, which we calculated in salts of our own choice. We haven't compared this nucleus's calculated couplings with measured ones.", "The gradients are those of the magnetic state, whose order, uneven filling of the orbitals or slight distortion can give a site a gradient or an asymmetry that the structure's symmetry forbids.", "The gradient at Ru depends on how its open d shell is filled, which spin–orbit coupling, left out here, can change. In our tests on four salts of Fe with nearly degenerate d orbitals, the splittings were mostly 1.6 to 3 times too large.", "The remaining notes are on the crystal's structure and ground state.", "Without a U, r²SCAN can turn an insulating oxide or halide with moments into a metal.", "r²SCAN can give a metal moments that are too large, or that the real one lacks, and can choose the wrong order."], "caution": "The crystal's structure or ground state is in some doubt; see the notes after the results.", "structure": {"cell": {"a": 5.804, "c": 14.29}, "sites": [["Ba", "2b", 0, 0, 0.25], ["Ba", "4f", "1/3", "2/3", 0.0922], ["Zr", "2a", 0, 0, 0], ["Ru", "4f", "1/3", "2/3", 0.6637], ["O", "6h", 0.5105, 0.021, 0.25], ["O", "12k", 0.1704, 0.3408, 0.5833]], "relaxed_in": "r²SCAN", "starting_structure": "a measured one from the Crystallography Open Database"}, "values": {"sites": {"Ru": {"isomer_shift_mm_per_s": -0.24, "quadrupole_coupling_mm_per_s": 0.82, "Vzz_1e21_V_per_m2": 10.6, "asymmetry": 0, "Vzz_axis": "along c", "contact_hyperfine_field_T": null}}}, "ground_state": {"method": "r²SCAN", "program": "dft", "energy_above_hull_meV_per_atom": 6, "magnetic_order": "ferromagnetic", "kind_of_order_is_decided_in_this_method": false}, "notes_on_the_results": {"notes": ["At Ru the calculation gives a contact hyperfine field of −13.7 T, counted as positive along the crystal's net spin moment.", "By Löwdin's projections, Ru's d orbitals hold 6.30 electrons, and dxy + dx²−y² − (dxz + dyz)/2 − dz² is +0.29, with z along the axis of Vzz. These counts move charge from anions to cations, so they compare only between sites with like neighbours, and to about 0.03 electron. A positive imbalance makes Vzz more positive, but uneven p orbitals, which aren't counted, often outweigh it.", "The remaining notes are on the crystal's structure and ground state.", "The magnetic order is undecided, since the lowest states are too close to rank with confidence.", "The Ru ions lie on a symmetry axis and, by a rough count from the net moment, may have their d level partly filled. Uniform strains that split it led to no clearly lower state, but no run started from a Jahn–Teller distortion that alternates from ion to ion. So r²SCAN could have missed a gap that needs such a distortion, or an order of the orbitals or charges.", "The ground state leaves out spin–orbit coupling, which is strong on Ru, and can change or remove the moments, and with them the order and any gap."]}, "run_times": {"this_property": ["r²SCAN single point with electric field gradients, 2 runs (30 atoms, spin-polarised): 22 s (147 k-points) and 45 s (324 k-points) on 16 vCPUs (AMD EPYC).", "r²SCAN single point (30 atoms, 324 k-points, spin-polarised): 61 s on 16 vCPUs (AMD EPYC).", "Together these used 34 vCPU-minutes."]}}